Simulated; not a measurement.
{"step": "AlBrCl* → AlCl* + Br*", "face": "Al₃Ta(110)", "about": "Part of a network of reactions for the thermal atomic layer deposition of Al3Ta on itself. The slab was cut from the crystal at rev-vdW-DF2's lattice (a = 3.846, c = 8.550 Å), and is 8.1 Å thick, with its lowest 57% of atoms held and Al outermost. In rev-vdW-DF2 it had the lowest surface energy of 23 endings of 9 low-index faces that aren't polar, each in its smallest cell, at chemical potentials midway between those of the film's equilibria with its two neighbouring solids. In rev-vdW-DF2's tests of this slab with Cl, CO and an adatom, a finer k-mesh than the energies' moved an energy of adsorption by up to 0.01 eV (0.7%), a wider cell (where the site was the same) by 0.01 eV (0.6%), and more held layers by 0.04 eV (2.3%), where the percentages are of those energies' mean size.", "method": "Plane-wave PAW DFT in our DFT code. rev-vdW-DF2 made the structures and vibrations, from starts that learned potentials proposed, and r²SCAN+rVV10, optB88-vdW and RPBE are single points on those structures. optB88-vdW is close kin to rev-vdW-DF2, so their agreement shows little, and RPBE has no dispersion, so it binds large fragments too weakly. A star marks what is adsorbed. Each fragment is alone in its cell on a clean face, where a film that grows is crowded and rough. Energies are electronic, with no zero-point energy unless they say so. The slab is Al66Ta18, with its lowest 48 atoms held, in a cell of 1.40 nm² by 25 Å, with a dipole correction. Its k-mesh is 2×2 shifted for structures and 3×3 for energies, which are extrapolated from a Gaussian smearing of 0.2 eV. Each energy had a search for lower electronic states. rev-vdW-DF2's also tested for a magnet, and the other methods have spin only where it found one. Wavenumbers are with the slab held still, so by the reduced mass the stretch of a bond to one of its atoms is too low, by up to about half where that atom is much the lighter. Reactants and products are each at their lowest found, and apart, from runs that aren't among those timed here. Atoms count as bonded within 1.22 times the sum of their covalent radii plus 0.1 Å, and hollows of different stacking aren't told apart.", "search": "The learned potential PET-MAD began 18 scans and 40 guesses with the bonds half made, and refined the lowest, which it also tried at 24 other places. Another learned potential climbed from 32 copies of the lowest tops. DFT tried 3 of the lowest paths, and a lower one may exist. Moves between sites and conformers are taken to be faster than the step. One calculator jumped between all these structures, which is the likely cause of any warning on its trajectory's energy.", "known_errors": ["Against 15 barriers of small molecules on Ru, Rh, Ir and NiAl, derived from measurements (three are those of functionals that match molecular beams, one of them RPBE), the mean absolute error was 0.41 eV (46% of the mean size) in rev-vdW-DF2, 0.50 (55%) in r²SCAN+rVV10, 0.35 (39%) in optB88-vdW and 0.16 (18%) in RPBE. On average rev-vdW-DF2 put the 7 from the gas 0.56 eV (77%) too low, the 5 splittings on the surface 0.29 eV (31%) too low and the 3 recombinations 0.28 eV (22%) too high. In rev-vdW-DF2, 29 differences between them of over 0.2 eV (0.87 on average) were 58% off, and 86% had the right sign. So rev-vdW-DF2 missed our pass mark (0.2 eV and 25%, with differences under 50% off and 85% right in sign). RPBE met it. Trends between faces are barely tested. No measured case had a halogen, a precursor or a large ligand, or was on Mo or a silicide.", "In all 26 whole reactions that were checked against tabulated enthalpies (of metal halides, carbonyls and RuO₄), all four methods put the way from the gaseous precursor to the film too far uphill, by a mean 1.6 to 1.9 eV a molecule (47% to 57% of the mean size). Their spread doesn't show this error, and how it's shared among the steps is unknown.", "A random 162 steps were searched again on PET-MAD alone, about three times as hard and from another seed. In rev-vdW-DF2 its top was over 0.1 eV lower (about 14% of a typical barrier) in 24, and that much higher in 11. Only 10 of the lower ones were converged saddles that lead to the products, and those were at most 0.5 eV lower.", "As a test of the program alone, VASP made r²SCAN+rVV10 single points on the same structures for 1099 steps of smaller fragments without spin. Its barriers differed from our DFT code's by a mean 0.004 eV (0.6% of their mean size), and by at most 0.03."], "outcome": "The top is a saddle that was converged on DFT's forces, with a negative curvature along its mode. DFT relaxations from its two sides gave the structures before and after it. Those could stop at 0.05 eV/Å, so either may be a shelf and no true minimum.", "top_above_the_reactants_eV": {"rev-vdW-DF2": 0.6, "r²SCAN+rVV10": 0.68, "optB88-vdW": 0.57, "RPBE": 0.5, "range": "0.18 eV, 31% of their mean size (0.11 eV without RPBE)"}, "reaction_energy_eV": {"rev-vdW-DF2": 0.47, "r²SCAN+rVV10": 0.57, "optB88-vdW": 0.44, "RPBE": 0.4, "range": "0.17 eV, 36% of their mean size (0.13 eV without RPBE)", "signs": "agree"}, "rates": {"about": "By transition-state theory, at kT/h over the highest in free energy of the top and the two sides, with no tunnelling, diffusion or count of equivalent paths. Where two fragments meet, a constant is per site, and is to be multiplied by both coverages. The adsorbate's atoms vibrate harmonically on a rigid slab, with imaginary modes and those under 50 cm⁻¹ raised to that, which understates the entropy of what is loosely bound.", "°C": [200, 300, 400], "forward": {"rev-vdW-DF2_zero_point_change_to_the_top_eV": -0.01, "rev-vdW-DF2_prefactor_over_the_top_at_300_°C_per_s": "3.4e+12", "log10_rate_constant_per_s": {"rev-vdW-DF2": [6.2, 7.3, 8.1], "r²SCAN+rVV10": [5.4, 6.6, 7.5], "optB88-vdW": [6.6, 7.6, 8.4], "RPBE": [7.2, 8.2, 8.8], "range": [1.8, 1.6, 1.3], "range_without_RPBE": [1.2, 1.0, 0.9]}}, "backward": {"rev-vdW-DF2_zero_point_change_to_the_top_eV": -0.01, "rev-vdW-DF2_prefactor_over_the_top_at_300_°C_per_s": "2.1e+12", "log10_rate_constant_per_s": {"rev-vdW-DF2": [10.9, 11.2, 11.4], "r²SCAN+rVV10": [11.1, 11.4, 11.5], "optB88-vdW": [11.0, 11.3, 11.4], "RPBE": [11.3, 11.5, 11.6], "range": [0.4, 0.3, 0.2], "range_without_RPBE": [0.2, 0.2, 0.1]}}}, "in_rev-vdW-DF2": {"apart": {"AlBrCl*": "Al to 4 Al and 1 Ta; Br to 1 Al; Cl to 1 Al", "AlCl*": "Al to 4 Al and 1 Ta", "Br*": "Br to 2 Al"}, "along_the_path": {"before": {"eV_against_the_top_on_the_structures_mesh": -0.61, "parting_Al1–Br2_Å": 2.37, "bonded": "Al to 4 Al and 1 Ta; Br to 1 Al; Cl to 1 Al"}, "top": {"eV_against_the_top_on_the_structures_mesh": 0.0, "parting_Al1–Br2_Å": 5.0, "bonded": "Al to 3 Al and 1 Ta; Br to 1 Al"}, "after": {"eV_against_the_top_on_the_structures_mesh": -0.12, "parting_Al1–Br2_Å": 5.96, "bonded": "Al to 3 Al and 1 Ta; Br to 2 Al"}}, "at_the_top": {"bonds_to_the_slab_Å": {"Al1–Ta(s)": [2.59], "Al1–Al(s)": [2.64, 2.78, 3.07], "Br2–Al(s)": [2.36]}, "own_bonds_Å": {"Al1–Cl3": 2.11}, "bader_charge_e": -0.72, "bader_charges_e": {"Al1": 0.86, "Br2": -0.78, "Cl3": -0.81}, "work_function_eV": {"clean": 4.01, "with_it": 4.78}, "d_band_centre_of_the_bonded_atoms_when_clean_eV": 0.47, "largest_move_of_a_slab_atom_Å": 0.24, "wavenumbers_cm-1": "16i 33 36 48 105 151 170 180 538", "structure_Å": "Al1 0.00 0.00 1.30; Br2 4.16 -2.48 2.55; Cl3 -0.10 -0.62 3.31; Ta(s) -0.19 -0.34 -1.27; Al(s) 1.19 -2.49 -0.06; Al(s) -1.54 1.95 0.06; Al(s) 1.23 2.03 0.14; Al(s) 3.89 -2.42 0.20"}}, "run_times": ["a search for a fragment's poses with the learned potential PET-MAD (87 atoms): 509 s on 16 vCPUs (AMD EPYC).", "a search for a step's saddles with the learned potential PET-MAD (87 atoms): 585 s on 16 vCPUs (Intel Xeon).", "rev-vdW-DF2 search for a saddle and its ends in our DFT code, with the learned potential PET-MAD choosing the steps, 2 runs (87 atoms): 354 to 8,301 s each on 16 vCPUs (Intel Xeon).", "rev-vdW-DF2 relaxation of a slab in our DFT code (84 atoms): 35 s on 16 vCPUs (AMD EPYC).", "rev-vdW-DF2 single point on a slab in our DFT code, with a search for lower electronic states, 3 runs (84 to 87 atoms): 18 to 240 s each on 16 vCPUs (AMD EPYC).", "r²SCAN+rVV10 single point on a slab in our DFT code, with a search for lower electronic states, 2 runs (84 to 87 atoms): 126 to 183 s each on 16 vCPUs (AMD EPYC).", "optB88-vdW single point on a slab in our DFT code, with a search for lower electronic states, 2 runs (84 to 87 atoms): 29 to 101 s each on 16 vCPUs (AMD EPYC, Intel Xeon).", "RPBE single point on a slab in our DFT code, with a search for lower electronic states, 2 runs (84 to 87 atoms): 28 to 46 s each on 16 vCPUs (AMD EPYC, Intel Xeon).", "searches for saddles and their ends with a learned potential, and not DFT (87 atoms): 23 s on one shared H100.", "rev-vdW-DF2 force constants of an adsorbate by finite differences in our DFT code (87 atoms): 331 s on 16 vCPUs (AMD EPYC)."]}